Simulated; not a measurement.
{"formula": "ZrSnS3", "space_group": "Pnma", "property": "the electronic and static permittivities, Born charges and optical vibrations at Γ", "method": {"name": "the dielectric response, starting from the crystal as relaxed in HSEsol", "program": "our DFT code", "run_in": "HSEsol", "by_quantity": ["birefringence: HSEsol, of the electrons alone, at long wavelengths; in size", "refractive index: HSEsol, of the electrons alone, at long wavelengths"], "in_general": "Perturbation theory gives the electronic permittivity and, except in most magnets, the Born charges. Where it can't take the ground state's functional, another stands in. Harmonic vibrations give the ions' part. Against measurements, r²SCAN's electronic permittivity was typically 5% off (HSE06's 2%), at worst 31% high or 66% low, and the top frequency 3%. Across 120 crystals, r²SCAN's static permittivity was typically 4% off below 20, and 21% above. Our DFT code gives the electrons' response and force constants. A repeat uses VASP. Our own scripts take slopes where runs give only forces or Berry phases, impose symmetry and sum rules, find the modes, and apply Gonze and Lee's formulas.", "caveats": ["Our DFT code calculated the response to a field and the vibrations at Γ by perturbation theory in HSEsol, for the relaxed crystal. The force constants come from a coarser k-mesh than usual, and are corrected by the change that r²SCAN shows between the two. The field's k-mesh was a little too coarse. So the response is corrected by two thirds of the change that r²SCAN shows from that mesh to a converged one, since HSE06's electronic permittivity changed by about that share in our tests.", "Those differ slightly, which adds to the error of any difference between the runs, and can by itself fail a check."]}, "structure": {"cell": {"a": 9.245, "b": 3.697, "c": 13.807}, "sites": [["Zr", "4c", 0.1611, 0.25, 0.0487], ["Sn", "4c", 0.0465, 0.25, 0.6696], ["S", "4c", 0.0118, 0.25, 0.8925], ["S", "4c", 0.1707, 0.25, 0.493], ["S", "4c", 0.2704, 0.25, 0.2156]], "relaxed_in": "HSEsol", "starting_structure": "a measured one from the Crystallography Open Database"}, "values": {"electronic_permittivity": 8.11, "static_permittivity": 21.1, "refractive_index": 2.848, "birefringence": 0.243, "lowest_optical_vibration_at_Γ_in_cm⁻¹": 30, "highest_vibration_at_Γ_without_the_longitudinal_shift_in_cm⁻¹": 347, "highest_vibration_at_Γ_with_the_longitudinal_shift_in_cm⁻¹": 350}, "notes_on_the_results": {"notes": ["Our DFT code calculated the response to a field and the vibrations at Γ by perturbation theory in HSEsol, for the relaxed crystal. The force constants come from a coarser k-mesh than usual, and are corrected by the change that r²SCAN shows between the two. The field's k-mesh was a little too coarse. So the response is corrected by two thirds of the change that r²SCAN shows from that mesh to a converged one, since HSE06's electronic permittivity changed by about that share in our tests. Uncorrected, its mean is 7.93.", "Electronic permittivity ε∞, with the ions held: 7.92 along a, 8.90 along b and 7.51 along c, with a mean of 8.11. Well below the gap and above the vibrations, the mean gives a refractive index of 2.848, and the birefringence is 0.243.", "Born charges in e, as means over directions: Zr +4.88 (principal values +2.43, +5.52 and +6.69), Sn +2.85 (principal values +2.27, +2.98 and +3.30), S1 −2.85 (principal values −3.24, −3.12 and −2.21), S2 −2.62 (principal values −3.77, −2.42 and −1.69), S3 −2.25 (principal values −2.68, −2.65 and −1.42).", "Static permittivity, with the ions free and the cell held: 15.7 along a, 29.2 along b and 18.5 along c, with a mean of 21.1. Of the 13.0 that the ions add to the mean, 6.25 comes from the vibration at 178 cm⁻¹ (kinetic energy 67% S and 29% Zr), 1.97 from that at 56 cm⁻¹ (48% Sn, 28% Zr and 24% S) and 1.50 from that at 249 cm⁻¹ (73% S, 16% Zr and 11% Sn). The lowest vibration that adds 0.1 or more is at 30 cm⁻¹ (41% Sn, 31% Zr and 28% S), and adds 0.27. The polar vibrations' mean frequency, weighted by what each adds and taken over inverse squares, is 97 cm⁻¹.", "Optical vibrations at Γ, without the longitudinal shift, run from 30 to 347 cm⁻¹, and number 57. The lowest one's kinetic energy is 41% Sn, 31% Zr and 28% S, and the highest one's 65% S and 32% Zr. With the field that a long polar wave brings, the highest frequency in any direction is 350 cm⁻¹."]}, "run_times": {"this_calculation": ["Our DFT code, HSEsol DFPT Γ-point phonons with their ground state (20 atoms, 10 k-points): 12 min on 32 vCPUs (AMD EPYC).", "Our DFT code, r²SCAN DFPT Γ-point phonons with their ground state, 2 runs (20 atoms): 54 s (10 k-points) and 70 s (60 k-points) on 16 vCPUs.", "Our DFT code, HSEsol single point (20 atoms, 20 k-points): 82 s on 16 vCPUs (AMD EPYC).", "Our DFT code, HSEsol DFPT permittivity and Born charges with their ground state (20 atoms, 20 k-points): 20 min on 32 vCPUs (AMD EPYC).", "Our DFT code, r²SCAN DFPT permittivity and Born charges with their ground state (20 atoms, 20 k-points): 79 s on 16 vCPUs (AMD EPYC).", "Our DFT code, r²SCAN DFPT permittivity and Born charges with their ground state (20 atoms, 60 k-points, further k-points of its own for the field's response): 55 s on 16 vCPUs (AMD EPYC).", "Together these used 18 vCPU-hours."]}}